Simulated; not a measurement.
{"formula": "K4BaGe3O9", "space_group": "C2", "property": "effective masses", "method": {"name": "r²SCAN without spin–orbit coupling or phonons, as the bare bands' conductivity masses, averaged over each edge's carriers at 300 K", "program": "The DFT code and BoltzTraP2 26.3.1", "known_error": "We have no test on bands as narrow as its holes', whose masses depend strongly on the functional, and whose real carriers often hop as small polarons, while in our tests the electrons' masses of 12 semiconductors were 8% off HSE06's."}, "notes": ["A carrier's mass is the harmonic mean over directions.", "The distance to the next band is the least at one k-point, among the states within 0.1 eV of the edge.", "A density-of-states mass gives the effective density of states at 300 K, and can lie under the conductivity mass where a band isn't parabolic.", "Values are capped at 50 mₑ. A heavier mass is only rough, and the interpolation's noise can make it far too light.", "Coordinates of k are in the reciprocal axes of the conventional cell.", "The remaining notes are on the crystal's structure and ground state.", "The gap in r²SCAN is typically 20 to 30% too narrow, by our tests."], "values": {"electron_mass_mₑ": 0.47, "electron_masses_by_direction_mₑ": {"along b": 0.48, "across that direction": 0.46}, "electron_density_of_states_mass_mₑ": 0.46, "effective_density_of_conduction_states_at_300_K_per_cm3": 7.9e+18, "conduction_bottom_at": "Γ", "distance_to_the_next_conduction_band_eV": 1.13, "hole_mass_mₑ": 30, "hole_masses_by_direction_mₑ": {"at 6° from [101]": 18, "along b": 36, "at 23° from [10−1]": "over 50"}, "hole_density_of_states_mass_mₑ": 19, "effective_density_of_valence_states_at_300_K_per_cm3": 2.1e+21, "valence_top_at": "near k = (0, 0.58, 0)", "distance_to_the_next_valence_band_eV": 0.0}, "structure": {"cell": {"a": 8.369, "b": 12.365, "c": 11.375, "beta": 90.69}, "sites": [["K", "2a", 0, 0, 0], ["K", "2a", 0, 0.4043, 0], ["K", "2b", 0, 0.4289, 0.5], ["K", "2b", 0, 0.9412, 0.5], ["K", "4c", 0.0535, 0.6289, 0.7549], ["K", "4c", 0.2256, 0.9272, 0.7504], ["Ba", "4c", 0.0087, 0.1853, 0.2741], ["Ge", "4c", 0.1976, 0.7065, 0.024], ["Ge", "4c", 0.1949, 0.6983, 0.4671], ["Ge", "4c", 0.2219, 0.8836, 0.2409], ["O", "2a", 0, 0.6511, 0], ["O", "2b", 0, 0.6463, 0.5], ["O", "4c", 0.0732, 0.4028, 0.7478], ["O", "4c", 0.1002, 0.993, 0.2608], ["O", "4c", 0.1536, 0.7791, 0.3377], ["O", "4c", 0.173, 0.8352, 0.0957], ["O", "4c", 0.2003, 0.0865, 0.5773], ["O", "4c", 0.2127, 0.1137, 0.8837], ["O", "4c", 0.2165, 0.2376, 0.1091], ["O", "4c", 0.2309, 0.2785, 0.4212]], "relaxed_in": "r²SCAN", "starting_structure": "a measured one from the Crystallography Open Database"}, "ground_state": {"method": "r²SCAN", "program": "dft", "energy_above_hull_meV_per_atom": 5, "magnetic_order": "none"}, "notes_on_the_results": {"notes": ["Holes, whose edge lies at a point near k = (0, 0.58, 0): 18.0 mₑ at 6° from [101], 36.1 along b and 61 at 23° from [10−1], with a harmonic mean of 30.2. Their density-of-states mass, with all bands and valleys, is 19.1 mₑ. At the edge's own wavevector, the next band lies 0.05 eV lower. Among the states within 0.1 eV of the edge, that vertical distance falls to zero."]}, "run_times": {"this_property": ["r²SCAN single point with band energies, 6 runs (34 atoms, 18 k-points): from 13 s (bands at 5 k-points) to 3.7 min (bands at 320 k-points) on 16 vCPUs (AMD EPYC), summing to 11 min.", "r²SCAN single point with band energies (34 atoms, 18 k-points, bands at 1 k-point): 36 s on 4 vCPUs (AMD EPYC).", "BoltzTraP2, band interpolation and Boltzmann transport (34 atoms, 15 bands, 347 irreducible k-points): 14 s on 4 vCPUs (AMD EPYC).", "Together these used 2.9 vCPU-hours."]}}